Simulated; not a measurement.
{"formula": "Cu2BS3", "space_group": "Cc", "property": "band gap", "method": {"name": "HSE06, without phonons or spin–orbit coupling", "program": "dft", "known_error": "In our tests HSE06 closed several narrow gaps, of up to 0.3 eV, and an optical one of 0.75 eV. A zero can also be false where the real crystal has a lower symmetry."}, "notes": ["The calculation keeps the crystal's symmetry, so it could miss a gap that needs orbitals or charges to order, or atoms to pair."], "structure": {"cell": {"a": 6.035, "b": 10.742, "c": 5.873, "beta": 107.24}, "sites": [["Cu", "4a", 0, 0.0911, 0], ["Cu", "4a", -0.0001, 0.2518, 0.5003], ["B", "4a", 0.0122, 0.4249, 0.0125], ["S", "4a", 0.3428, 0.4193, 0.1058], ["S", "4a", 0.3894, 0.2235, 0.6057], ["S", "4a", 0.3974, 0.0683, 0.1546]], "relaxed_in": "r²SCAN", "starting_structure": "a guess, made by putting other elements into another crystal's structure, and relaxing or resizing it with learned potentials"}, "values": {"band_gap_eV": 0.0}, "ground_state": {"method": "r²SCAN", "program": "dft", "energy_above_hull_meV_per_atom": 2, "band_gap_eV": 0.0, "magnetic_order": "none"}, "notes_on_the_results": {"notes": ["The remaining notes are on the crystal's structure and ground state.", "An estimate puts this formula's other structure higher. It rests on a stored DFT result in the DFT code's r²SCAN+rVV10, shifted by a fit to the scale of the DFT code's r²SCAN. Only the shift depends on a structure that a learned potential relaxed."]}, "run_times": {"this_property": ["HSE06 single point with band energies (12 atoms, 5×5×5 k-mesh, bands at 10 k-points): 4.2 min on 16 vCPUs (AMD EPYC).", "HSE06 single point (12 atoms, 5×5×5 k-mesh): 85 s on 16 vCPUs (AMD EPYC).", "Together these used 90 vCPU-minutes."]}}